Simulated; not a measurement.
{"formula": "BaMnTeO6", "space_group": "P312", "property": "phonon spectrum", "method": {"name": "harmonic phonons by finite displacements in r²SCAN+U", "program": "The DFT code for the forces and phonopy 4.13 for the interpolation, with our own scripts for the force constants and sums", "known_error": "In our tests of r²SCAN on magnetic insulators, mostly with a U, the highest optical frequency at Γ, without any longitudinal shift, was typically 1% from the measured one and at worst 35% (17 crystals), and the entropy, which lacks the spins' part, up to 22% too low (4)."}, "notes": ["The force constants are from frozen waves at 16 distinct wavevectors, on a superlattice that is at least 11 Å across.", "Its magnetic state has less symmetry than its space group, as has any distortion that comes with it, which can split modes, and where it makes two kinds of one named point, the softer is listed.", "The LO–TO splitting is from Born charges and ε∞ found by perturbation theory with PBEsol+U, on the crystal as relaxed in PBEsol+U, with a U of 3.9 eV on Mn, so the longitudinal modes and the highest frequency are less sure than the rest.", "The optical frequencies at Γ are without the shift of the longitudinal modes.", "The sums over the modes are given whether or not the crystal survives to each temperature, and leave out anharmonicity, thermal expansion and the spins' part.", "An instability between the calculated wavevectors could be missed, as could a weak one to a uniform strain.", "The Debye temperature is that of a Debye spectrum with the same mean frequency, and can lie far from the usual one, which rests on the sound waves.", "The dispersion's lines are in the reciprocal axes of the conventional cell, and run from Γ up to the wave that doubles the primitive cell. A point with * is interpolated, which is least sure for the lowest branches, and can make a real mode imaginary. At ζ = 0 the longitudinal modes have their shift for that direction. The moments make some equivalent directions unlike. Each line is only one of those, and its indices don't say which.", "The values leave out spin–orbit coupling.", "The remaining notes are on the crystal's structure and ground state.", "In our tests on oxides, the gap in r²SCAN with a U missed measured ones by 0.5 eV on average, and was about as often too wide as too narrow.", "r²SCAN+U can choose the wrong magnetic order, or give one to a crystal that really has none."], "structure": {"cell": {"a": 5.115, "c": 5.824}, "sites": [["Ba", "1a", 0, 0, 0], ["Mn", "1d", "1/3", "2/3", 0.5], ["Te", "1f", "2/3", "1/3", 0.5], ["O", "6l", 0.0028, 0.386, 0.6854]], "relaxed_in": "r²SCAN+U (U = 1.7 eV on Mn)", "starting_structure": "a calculated one from the Alexandria database"}, "values": {"has_imaginary_modes": false, "highest_frequency_cm-1": 710, "optical_frequencies_at_gamma_cm-1": [94, 94, 124, 207, 218, 218, 267, 302, 327, 327, 385, 385, 471, 471, 510, 510, 576, 576, 576, 626, 634, 688, 688, 694], "highest_longitudinal_frequency_at_gamma_cm-1": 703, "frequencies_at_zone_boundary_cm-1": {"L": [52, 78, 81, 105, 134, 148, 210, 231, 234, 260, 284, 293, 308, 378, 389, 494, 503, 509, 560, 566, 607, 612, 628, 636, 689, 691, 696], "A": [60, 60, 76, 76, 103, 155, 209, 211, 211, 274, 294, 329, 330, 386, 386, 474, 474, 510, 510, 582, 583, 583, 626, 682, 682, 694, 708], "M": [60, 70, 89, 106, 129, 147, 210, 234, 236, 266, 283, 295, 306, 375, 386, 490, 510, 510, 547, 575, 603, 617, 632, 638, 684, 692, 706]}, "dispersion_cm-1": {"(ζ, 0, 0)": {"ζ = 0": [0, 0, 0, 94, 106, 124, 207, 218, 221, 267, 302, 327, 345, 385, 386, 471, 500, 510, 562, 576, 576, 627, 634, 634, 688, 694, 703], "ζ = 1/4*": [35, 65, 87, 93, 120, 136, 190, 227, 228, 269, 283, 322, 337, 374, 386, 481, 506, 509, 559, 568, 592, 627, 631, 642, 686, 693, 708], "ζ = 1/2": [60, 70, 89, 106, 129, 147, 210, 234, 236, 266, 283, 295, 306, 375, 386, 490, 510, 510, 547, 575, 603, 617, 632, 638, 684, 692, 706]}, "(ζ, ζ, 0)": {"ζ = 0": [0, 0, 0, 94, 106, 124, 207, 218, 221, 267, 302, 327, 345, 385, 386, 471, 500, 510, 562, 576, 576, 627, 634, 634, 688, 694, 703], "ζ = 1/3*": [69, 75, 112, 114, 132, 146, 206, 212, 241, 258, 261, 315, 336, 365, 375, 489, 504, 515, 538, 597, 612, 612, 617, 639, 692, 695, 695], "ζ = 1/2": [60, 70, 89, 106, 129, 147, 210, 234, 236, 266, 283, 295, 306, 375, 386, 490, 510, 510, 547, 575, 603, 617, 632, 638, 684, 692, 706]}, "(0, 0, ζ)": {"ζ = 0": [0, 0, 0, 94, 94, 166, 207, 218, 218, 278, 302, 327, 327, 385, 385, 471, 471, 510, 510, 576, 576, 580, 627, 688, 688, 694, 700], "ζ = 1/4*": [37, 37, 68, 88, 88, 163, 208, 214, 215, 276, 298, 328, 329, 384, 387, 472, 472, 509, 511, 578, 580, 581, 626, 685, 685, 694, 704], "ζ = 1/2": [60, 60, 76, 76, 103, 155, 209, 211, 211, 274, 294, 329, 330, 386, 386, 474, 474, 510, 510, 582, 583, 583, 626, 682, 682, 694, 708]}}, "density_of_states": {"bin_width_cm-1": 40, "percent_of_modes": [0, 7, 9, 4, 4, 7, 8, 5, 4, 7, 0, 1, 11, 3, 7, 10, 2, 11]}, "mean_frequency_cm-1": 384, "mean_frequency_by_element_cm-1": {"Ba": 94, "Mn": 347, "Te": 251, "O": 461}, "debye_temperature_of_the_mean_frequency_K": 737, "widest_gap_cm-1": 81, "branch_groups": [{"branches": 13, "range_cm-1": [0, 347], "kinetic_energy_percent": {"O": 48, "Ba": 23, "Te": 18, "Mn": 11}}, {"branches": 2, "range_cm-1": [363, 390], "kinetic_energy_percent": {"O": 51, "Mn": 35, "Te": 14}}, {"branches": 12, "range_cm-1": [471, 710], "kinetic_energy_percent": {"O": 90}}], "zero_point_energy_meV_per_atom": 71.4, "vibrational_free_energy_meV_per_atom": {"50 K": 71, "100 K": 69, "200 K": 60, "298 K": 44, "600 K": -41, "1000 K": -207}, "vibrational_entropy_J_per_K_mol_atoms": {"50 K": 1.7, "100 K": 5.3, "200 K": 12.6, "298 K": 19.1, "600 K": 33.7, "1000 K": 45.8}, "isochoric_heat_capacity_J_per_K_mol_atoms": {"50 K": 3.3, "100 K": 7.4, "200 K": 14.1, "298 K": 18.3, "600 K": 22.8, "1000 K": 24.1}, "isochoric_specific_heat_at_298_K_J_per_g_K": 0.396, "mean_on_site_force_constant_N_per_m": {"Ba": 87, "Mn": 479, "Te": 724, "O": 233}, "rms_displacement_along_one_axis_at_298_K_Å": {"Ba": 0.092, "Mn": 0.068, "Te": 0.065, "O": 0.089}, "rms_displacement_along_one_axis_at_0_K_Å": {"Ba": 0.038, "Mn": 0.036, "Te": 0.03, "O": 0.056}, "rms_displacement_by_axis_at_298_K_Å": {"Ba": {"c": 0.075, "perpendicular to c": 0.099}, "Mn": {"c": 0.079, "perpendicular to c": 0.062}, "Te": {"c": 0.074, "perpendicular to c": 0.06}, "O": {"c": 0.094, "perpendicular to c": 0.087}}}, "ground_state": {"method": "r²SCAN+U", "program": "dft", "energy_above_hull_meV_per_atom": 0, "magnetic_order": "antiferromagnetic"}, "notes_on_the_results": {"notes": ["The zone's boundary is listed only where a wave doubles the cell. The softest mode there has 53% of its kinetic energy on Ba, 20% on O and 19% on Te, and moves the atoms mostly perpendicular to c. Ba moves furthest.", "The forces are those of its calculated antiferromagnetic order at 0 K."]}, "run_times": {"this_property": ["r²SCAN+U single point, 295 runs (spin-polarised): from 10 s (18 atoms, 64 k-points) to 2.5 min (72 atoms, 16 k-points) on 16 vCPUs, summing to 4.4 h.", "PBEsol+U single point (18 atoms, 36 k-points, spin-polarised): 12 s on 4 vCPUs (AMD EPYC 9R45).", "PBEsol+U single point (18 atoms, 150 k-points, spin-polarised): 21 s on 16 vCPUs (AMD EPYC).", "PBEsol+U relaxation (18 atoms, 36 k-points, spin-polarised, 6 steps): 13 s on 16 vCPUs (AMD EPYC).", "PBEsol+U single point with band energies (18 atoms, 150 k-points, bands at 67 k-points, spin-polarised): 1.7 min on 4 vCPUs (Intel Xeon 6975P-C).", "PBEsol+U single point with band energies (18 atoms, 150 k-points, bands at 12 k-points, spin-polarised): 17 s on 16 vCPUs (AMD EPYC).", "PBEsol+U DFPT permittivity and Born charges with their ground state (18 atoms, 60 k-points, 144-point k-mesh for the field's response in a reduced basis, spin-polarised): 2.1 min on one H100 GPU.", "phonopy, phonon spectrum and thermal properties from given force constants (9 atoms): 5 s on 4 vCPUs (AMD EPYC).", "phonopy, phonon density of states from given force constants (9 atoms): 3 s on 4 vCPUs (AMD EPYC).", "phonopy, phonon dispersion from given force constants (9 atoms): 2 s on 4 vCPUs (AMD EPYC).", "Together these used 70 vCPU-hours and 2.1 min of an H100."]}}